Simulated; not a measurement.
{"formula": "Cu2ZnSiSe4", "space_group": "Pmn2_1", "property": "point defect", "of": {"defect": "Cu vacancy"}, "method": {"name": "DD-RSH-CAM supercell at one k-point, with the atoms relaxed from where r²SCAN left them after a search in PBEsol, and corrected for its size, with r²SCAN's changes of energy in a larger supercell of 160 atoms", "program": "VASP 6.6.1, with our DFT code for the band gap and the permittivities, and pydefect 0.10.1 for the correction", "known_error": "This sort of defect wasn't checked systematically, but donors' levels deeper than 0.1 eV were 0.4 eV from measured ones on average, and anion vacancies' 0.2 eV; those tests had no larger supercell and no relaxation in the hybrid."}, "notes": ["Charges from +1 to −1 were calculated, in a supercell of 64 atoms whose images lie 12.1 Å apart. There, at one mean-value k-point, away from Γ, VASP relaxed six defect structures with PBEsol, and then, with r²SCAN, the best at each charge that the defect held. A relaxation stops, often at its first step in the second functional, once it is predicted to gain under 4 meV more in the first or 8 meV in the second, and that gain is counted. One that runs out of steps may have up to 50 meV left. The size correction (after Kumagai and Oba) uses a static permittivity of 9.5 to 10.4 by axis.", "A shallow level's depth isn't the hybrid's own, since the model takes its mass and permittivity from the study in r²SCAN.", "The remaining notes are on the crystal's structure and ground state.", "r²SCAN puts Cu's and Ag's filled d levels too high, so such a compound's gap is typically 0.6 to 1.1 eV too narrow, and can close."], "caution": "Some of these results are doubtful; see the notes after them.", "structure": {"cell": {"a": 7.738, "b": 6.772, "c": 6.452}, "sites": [["Cu", "4b", 0.2478, 0.1732, 0], ["Zn", "2a", 0, 0.3484, 0.4898], ["Si", "2a", 0, 0.6687, 0.9899], ["Se", "2a", 0, 0.3493, 0.8726], ["Se", "2a", 0, 0.6813, 0.3471], ["Se", "4b", 0.2399, 0.8369, 0.8703]], "relaxed_in": "r²SCAN", "starting_structure": "a calculated one from the Materials Project"}, "values": {"host_band_gap_eV": 2.39, "stable_charges": [0, -1], "transition_levels": [{"charges": "0/-1", "above_valence_band_eV": 0.07, "below_conduction_band_eV": 2.32, "kind": "shallow acceptor"}]}, "ground_state": {"method": "r²SCAN", "program": "our DFT code", "energy_above_hull_meV_per_atom": 4, "magnetic_order": "none"}, "notes_on_the_results": {"notes": ["VASP then relaxed the perfect cell and two of the defect's structures in DD-RSH-CAM, on the same lattice. The perfect cell's atoms moved by up to 0.05 Å, which gained 0.38 eV, and the defect's structures were given the same moves beforehand. The valence-band top is the perfect cell's highest level, moved by r²SCAN's step from its k-point to the true top. The gap of 2.39 eV is DD-RSH-CAM's by our DFT code on r²SCAN's structure, plus the 0.17 eV by which relaxing widened it at the cell's k-point. DD-RSH-CAM's share of exact exchange falls from 100% at short range to 12% at long range, which is the inverse of the crystal's electronic permittivity, and is half way between at 0.4 Å. In our tests DD-RSH-CAM gives Cu₂O its measured gap, but makes those of CuCl, CuBr and CuI 0.5 to 0.8 eV too wide.", "With r²SCAN, VASP also relaxed the states that are stable or nearly so in a larger supercell, of 160 atoms whose images lie 15.5 Å apart, and corrected them likewise. That changed their energies by 0.00 eV at −1. DD-RSH-CAM wasn't run in that cell, and its energies at those charges are given the same changes.", "As the Fermi level rises through the gap, the defect's charge goes from 0 to −1. (0/−1) is shallow: no deeper state of its hole was found, and a hydrogen-like model with a calculated band mass of 0.53 free-electron masses binds it by roughly 0.071 eV. No positive state was found to be stable in the gap.", "Counting from the valence-band top, the study from r²SCAN's energies, in HSE06's gap of 1.7 eV, has (0/−1) shallow, about 0.071 eV from the valence-band top by a hydrogen-like model.", "At a charge of −1, its 4 nearest Se (at first 2.42 to 2.45 Å away) move about 0.15 Å inwards.", "In DD-RSH-CAM some of the charge is in a band at a charge of 0, so that state is left out.", "The defect's own relaxation in DD-RSH-CAM gained 0.03 eV at −1.", "These further numbers aren't settled. A state at a charge of 0 isn't counted, since some of the charge is in a band. If it is counted, then by DD-RSH-CAM's own states, at 0 and −1, (0/−1) lies 0.25 eV above the valence-band top. The energy of so spread a hole depends on the cell. At its one k-point, the perfect crystal's highest filled level lies 0.14 eV below the valence-band top, and the hole gains up to 0.21 eV by exchange with itself.", "Another form of this crystal is 4 meV per atom lower, so this one may be unstable to a distortion that this supercell can't hold."]}, "run_times": {"this_property": ["Our DFT code, r²SCAN DFPT permittivity and Born charges with their ground state (16 atoms, 72 k-points, further k-points of its own for the field's response): 8 s on one H100 GPU.", "Our DFT code, RPA@r²SCAN dielectric matrix at one q-point with its ground state (16 atoms, 2 k-points, 1,410 empty bands, 150 eV screening cutoff): 47 s on 16 vCPUs (AMD EPYC).", "Our DFT code, DD-RSH-CAM single point (16 atoms, 54 k-points): 4.4 min on 16 vCPUs (AMD EPYC).", "Our DFT code, DD-RSH-CAM's screened stand-in single point with band energies (16 atoms, 54 k-points, bands at 3 k-points): 5.9 min on 16 vCPUs (AMD EPYC).", "Our DFT code, r²SCAN single point (16 atoms, 36 k-points): 20 s on 4 vCPUs (AMD EPYC).", "Our DFT code, HSE06 single point with band energies (16 atoms, 54 k-points, bands at 3 k-points): 4.3 min on 16 vCPUs (AMD EPYC).", "Our DFT code, r²SCAN single point with band energies (16 atoms, 54 k-points, bands at 4 k-points): 31 s on 4 vCPUs (Intel Xeon).", "Our DFT code, r²SCAN DFPT Γ-point phonons, permittivity and Born charges with their ground state (16 atoms, 72 k-points, further k-points of its own for the field's response): 24 min on 4 vCPUs (Intel Xeon Platinum 8259CL).", "pydefect, finite-size charge corrections, 7 runs: 2 to 3 s each on 4 vCPUs (AMD EPYC), summing to 19 s.", "Its runs, timed or not, include those on the perfect crystal, and the semilocal search for the defect's structures."]}}